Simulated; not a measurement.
{"series": "Co on Si's site in 4H-SiC, at each charge, as a scatterer of heat", "what_changes": "the charge", "about": "These values are gathered from the members' own records, and the series may have further members that aren't given here. A pair of members is compared in the methods that have both. The methods disagree on it if two put it in opposite orders, each by more than any stated margin, and it's otherwise too close to tell if one is within that margin. Signs are counted likewise. A percentage is null where the mean size is within the margin. Agreement between methods doesn't show that they're right.", "quantities": [{"quantity": "the thermal resistivity that 1e20 defects per cm³ add at 300 K, in m K/kW", "methods_and_checks": ["Each value is from VASP's force constants in that method, our T-matrix for one defect, and phono3py's Boltzmann equation, with our own sum over the three lowest branches. HSE06 and PBEsol take part of their force constants from r²SCAN, so the three aren't independent. Scattering by free carriers is left out, and for dopants that give them the measured added resistivity is typically four times r²SCAN's. For other impurities r²SCAN's is typically off by a factor of 1.6, either way. Both missed our pass mark of 1.5. Defects nearly always lower the conductivity, so the tally of signs says little here."], "members": [{"member": "a charge of +1", "note": "It's at 2b (0.3333, 0.6667, 0.25).", "r²SCAN": 2.11, "HSE06": 2.0, "PBEsol": 2.29}, {"member": "a charge of −2", "note": "It's at 2b (0.3333, 0.6667, 0.25).", "r²SCAN": 2.59, "HSE06": 2.53, "PBEsol": 2.84}], "agreement": {"all methods": {"on_each_member's_sign": {"agree": 2, "disagree": 0}, "on_each_pair's_order": {"agree": 1, "disagree": 0}}, "HSE06 against r²SCAN": {"on_each_member's_sign": {"agree": 2, "disagree": 0}, "on_each_pair's_order": {"agree": 1, "disagree": 0}, "mean_difference": -0.085, "mean_absolute_difference_as_percent_of_the_mean_size": 3.6, "mean_absolute_difference_in_changes_between_members_as_percent_of_their_mean_size": 10.4}, "PBEsol against r²SCAN": {"on_each_member's_sign": {"agree": 2, "disagree": 0}, "on_each_pair's_order": {"agree": 1, "disagree": 0}, "mean_difference": 0.215, "mean_absolute_difference_as_percent_of_the_mean_size": 9.1, "mean_absolute_difference_in_changes_between_members_as_percent_of_their_mean_size": 14.6}}}, {"quantity": "the fall in the conductivity, as a mean over directions, at 300 K with 1e20 defects per cm³, in per cent", "methods_and_checks": ["Each value is from VASP's force constants in that method, our T-matrix for one defect, and phono3py's Boltzmann equation, with our own sum over the three lowest branches. HSE06 and PBEsol take part of their force constants from r²SCAN, so the three aren't independent. Scattering by free carriers is left out, and for dopants that give them the measured added resistivity is typically four times r²SCAN's. For other impurities r²SCAN's is typically off by a factor of 1.6, either way. Both missed our pass mark of 1.5. Defects nearly always lower the conductivity, so the tally of signs says little here."], "members": [{"member": "a charge of +1", "note": "It's at 2b (0.3333, 0.6667, 0.25).", "r²SCAN": 46.6, "HSE06": 47.6, "PBEsol": 48.8}, {"member": "a charge of −2", "note": "It's at 2b (0.3333, 0.6667, 0.25).", "r²SCAN": 51.6, "HSE06": 53.4, "PBEsol": 54.0}], "agreement": {"margin": 1.0, "all methods": {"on_each_member's_sign": {"agree": 2, "disagree": 0}, "on_each_pair's_order": {"agree": 1, "disagree": 0}}, "HSE06 against r²SCAN": {"on_each_member's_sign": {"agree": 2, "disagree": 0}, "on_each_pair's_order": {"agree": 1, "disagree": 0}, "mean_difference": 1.4, "mean_absolute_difference_as_percent_of_the_mean_size": 2.9, "mean_absolute_difference_in_changes_between_members_as_percent_of_their_mean_size": 16.0}, "PBEsol against r²SCAN": {"on_each_member's_sign": {"agree": 2, "disagree": 0}, "on_each_pair's_order": {"agree": 1, "disagree": 0}, "mean_difference": 2.3, "mean_absolute_difference_as_percent_of_the_mean_size": 4.7, "mean_absolute_difference_in_changes_between_members_as_percent_of_their_mean_size": 4.0}}}, {"quantity": "the guest's mean stiffness against being moved alone, as a change in per cent from that of the atom that it replaces", "methods_and_checks": ["Each value is from VASP's force constants in that method, our T-matrix for one defect, and phono3py's Boltzmann equation, with our own sum over the three lowest branches. HSE06 and PBEsol take part of their force constants from r²SCAN, so the three aren't independent. Scattering by free carriers is left out, and for dopants that give them the measured added resistivity is typically four times r²SCAN's. For other impurities r²SCAN's is typically off by a factor of 1.6, either way. Both missed our pass mark of 1.5."], "members": [{"member": "a charge of +1", "note": "It's at 2b (0.3333, 0.6667, 0.25).", "r²SCAN": -18.0, "HSE06": -16.0, "PBEsol": -18.0}, {"member": "a charge of −2", "note": "It's at 2b (0.3333, 0.6667, 0.25).", "r²SCAN": -44.0, "HSE06": -42.0, "PBEsol": -44.0}], "agreement": {"margin": 2.0, "all methods": {"on_each_member's_sign": {"agree": 2, "disagree": 0}, "on_each_pair's_order": {"agree": 1, "disagree": 0}}, "HSE06 against r²SCAN": {"on_each_member's_sign": {"agree": 2, "disagree": 0}, "on_each_pair's_order": {"agree": 1, "disagree": 0}, "mean_difference": 2.0, "mean_absolute_difference_as_percent_of_the_mean_size": 6.5, "mean_absolute_difference_in_changes_between_members_as_percent_of_their_mean_size": 0.0}, "PBEsol against r²SCAN": {"on_each_member's_sign": {"agree": 2, "disagree": 0}, "on_each_pair's_order": {"agree": 1, "disagree": 0}, "mean_difference": 0.0, "mean_absolute_difference_as_percent_of_the_mean_size": 0.0, "mean_absolute_difference_in_changes_between_members_as_percent_of_their_mean_size": 0.0}}}]}